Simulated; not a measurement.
{"material": "amorphous B₇₈N₂₂ at 2.094 g/cm³", "family": "covalent amorphous films", "design": {"base": "B", "second": "N", "second_percent": 22, "third": null, "third_percent": 0, "fourth": null, "fourth_percent": 0, "packing": 72}, "nominal_atomic_percent": {"B": 78.0, "N": 22.0}, "method": "One cell of this glass, which learned potentials quenched from the melt and DFT then relaxed. One cell's values scatter about the glass's. Springs hindered gas molecules from forming while it was hot, and where there is Si they also hinder any O from bonding to C or H. The density is an input. So fast a quench leaves far more dangling bonds than a real film has, and the composition may really crystallise or unmix. VASP then calculated the cells in r²SCAN+rVV10 at one k-point, without spin. A cell counts as relaxed if no force is over 0.15 eV/Å. A learned potential proposes how the ions follow a strain or a field, and directions in which it slides are pinned. That can leave one cell's modulus a fifth too high. The moduli are Voigt's averages, an upper bound. Neighbours are counted within 0.4 Å of the sum of their covalent radii but not across four-membered rings, and their means are over the atoms other than hydrogen. The mean bond length averages each kind of bond's median, and leaves out bonds to hydrogen. The formation energy is from the elements' crystals and molecules, whose runs had their own cutoff and k-meshes, with no correction. The electrons' responses are plain r²SCAN's. The spectrum is of independent electrons on a finer mesh, with the empty bands raised by HSE06's shift. The index is at 633 nm, from ε∞ in a finite field, with that spectrum's dispersion. A defect's absorption can pull a cell's index below √ε∞.", "check_against_measurements": {"summary": "Against measurements on deposited films, at their measured densities, this method's mean error, and its root-mean-square error in a change, were: Young's modulus 15% high and 31% (9 cases, and 4 with no value); index 31% high and 76% (10 cases, and 7 with no value); dielectric constant κ 4% low and 23% (13 cases, and 1 with no value). Over amorphous materials of all sorts, they were 1% high and 2% for 50 bond lengths, and 1% high and 13% for 53 coordination numbers. The index did no better than predicting no change. No formation energy or thermal conductivity was compared.", "properties": {"Young's modulus": {"bar": "missed, with an error in a change of 31%, against a bar of 22% and 143% for predicting no change", "least_change_taken_as_resolved": "37%"}, "dielectric constant κ": {"bar": "missed, with an error in a change of 23%, against a bar of 15% and 40% for predicting no change", "least_change_taken_as_resolved": "27%"}, "mean bond length": {"bar": "missed, with an error in a change of 2.7% among films, against a bar of 2% and 22% for predicting no change", "least_change_taken_as_resolved": "4%"}, "mean coordination number": {"bar": "missed, with an error in a change of 13% (15% among films), against a bar of 10% and 69% for predicting no change", "least_change_taken_as_resolved": "17%"}}, "failed": {"refractive index": "an error in a change of 76%, against a bar of 3.5% and 18% for predicting no change"}}, "caution": "Some of these results are doubtful; see the notes after them.", "atoms_in_the_cell": {"B": 78, "N": 22}, "density_g_per_cm3": 2.094, "youngs_modulus_gpa": 227.706, "mean_coordination": 4.36, "mean_bond_length_angstrom": 1.68, "formation_energy_ev_per_atom": -0.214, "pressure_gpa": -3.065, "bulk_modulus_gpa": 143.81, "shear_modulus_gpa": 92.106, "electronic_dielectric_constant": 7.019, "hse06_gap_between_levels_at_gamma_ev": 1.21, "failures": [], "structure_from_the_learned_potential": {"cubic_cell_side_angstrom": 9.701, "positions_angstrom": {"B": [[7.771, 5.56, 6.233], [7.544, 6.66, 3.831], [7.458, 9.596, 4.485], [6.224, 0.278, 5.699], [1.391, 8.569, 2.096], [0.506, 7.28, 8.195], [4.126, 2.208, 8.529], [4.165, 7.639, 0.222], [7.147, 1.584, 5.156], [7.508, 5.503, 8.804], [8.5, 7.167, 1.414], [4.506, 3.263, 6.123], [5.531, 6.971, 8.435], [4.027, 8.49, 4.46], [2.427, 7.003, 2.477], [7.198, 7.635, 0.409], [4.638, 9.425, 7.691], [5.502, 2.195, 5.119], [9.412, 3.342, 2.319], [4.034, 0.111, 3.004], [1.872, 3.618, 6.153], [1.292, 7.674, 3.654], [3.823, 5.926, 2.557], [4.049, 7.758, 2.891], [2.999, 1.681, 1.233], [7.27, 1.19, 3.432], [7.06, 5.171, 4.564], [4.434, 5.994, 0.772], [7.704, 9.574, 2.517], [4.324, 8.891, 1.549], [9.171, 7.068, 5.922], [8.331, 2.649, 5.907], [2.241, 8.719, 4.801], [8.185, 8.023, 3.011], [8.801, 5.281, 3.826], [6.75, 6.781, 5.384], [9.394, 8.636, 1.84], [4.373, 4.797, 5.256], [5.542, 8.987, 0.307], [3.4, 2.937, 3.366], [4.593, 3.509, 0.93], [2.877, 7.218, 4.145], [6.24, 2.466, 3.609], [4.101, 4.572, 3.582], [1.851, 6.269, 6.304], [4.974, 3.326, 2.643], [8.074, 8.001, 4.923], [4.882, 6.205, 6.266], [5.135, 7.848, 5.628], [8.612, 5.512, 1.411], [8.544, 0.27, 1.094], [1.976, 0.113, 3.337], [0.568, 9.7, 8.3], [8.39, 4.267, 5.14], [8.727, 8.474, 0.241], [9.529, 5.445, 5.499], [1.52, 8.681, 6.279], [0.596, 4.967, 7.921], [6.898, 7.2, 2.183], [9.023, 3.778, 9.655], [2.85, 8.078, 1.215], [9.486, 6.929, 4.24], [5.248, 6.839, 2.113], [8.325, 3.656, 7.255], [2.715, 0.042, 1.641], [9.392, 1.517, 0.441], [7.092, 9.367, 0.595], [0.702, 2.446, 8.056], [5.751, 4.137, 4.168], [4.653, 4.639, 8.334], [9.289, 2.553, 4.683], [4.712, 1.684, 3.513], [3.362, 6.377, 5.53], [1.394, 1.712, 3.077], [3.098, 3.621, 5.018], [3.243, 0.381, 4.552], [2.483, 1.149, 7.213], [3.761, 1.979, 4.956]], "N": [[1.772, 2.502, 7.115], [0.617, 6.02, 8.752], [4.871, 8.325, 8.711], [9.663, 8.493, 8.763], [4.498, 3.338, 7.677], [9.579, 3.649, 8.266], [1.528, 0.013, 7.198], [3.763, 0.927, 7.842], [4.607, 4.731, 0.118], [5.449, 9.155, 6.506], [7.549, 4.836, 7.527], [6.809, 6.755, 9.008], [0.871, 7.397, 6.7], [1.103, 4.954, 6.453], [9.431, 2.867, 0.962], [9.067, 4.697, 2.51], [3.947, 2.346, 0.291], [2.404, 2.46, 2.334], [4.917, 5.897, 7.674], [0.331, 1.315, 8.858], [0.165, 2.449, 3.428], [8.139, 4.841, 0.212]]}}, "structure_relaxed_by_dft": {"cubic_cell_side_angstrom": 9.701, "positions_angstrom": {"B": [[7.806, 5.535, 6.259], [7.6, 6.678, 3.817], [7.491, 9.608, 4.415], [6.17, 0.332, 5.568], [1.4, 8.575, 2.088], [0.502, 7.284, 8.207], [4.106, 2.194, 8.561], [4.08, 7.595, 0.15], [7.201, 1.757, 5.105], [7.497, 5.514, 8.823], [8.494, 7.184, 1.408], [4.49, 3.25, 6.158], [5.503, 6.957, 8.467], [4.07, 8.478, 4.447], [2.417, 6.96, 2.462], [7.192, 7.641, 0.4], [4.642, 9.445, 7.664], [5.505, 2.101, 5.109], [9.418, 3.341, 2.307], [4.158, 0.089, 3.064], [1.845, 3.619, 6.148], [1.288, 7.661, 3.631], [3.739, 5.877, 2.609], [4.072, 7.711, 2.836], [2.961, 1.651, 1.252], [7.495, 1.314, 3.457], [7.041, 5.206, 4.619], [4.57, 5.974, 0.713], [7.771, 9.663, 2.58], [4.326, 8.961, 1.551], [9.143, 7.061, 5.929], [8.347, 2.701, 5.945], [2.226, 8.702, 4.78], [8.138, 8.075, 2.981], [8.798, 5.267, 3.814], [6.805, 6.845, 5.391], [9.413, 8.623, 1.817], [4.385, 4.743, 5.291], [5.506, 9.06, 0.281], [3.393, 2.899, 3.376], [4.589, 3.483, 0.968], [2.901, 7.232, 4.129], [6.262, 2.485, 3.614], [4.033, 4.541, 3.64], [1.826, 6.266, 6.298], [4.988, 3.299, 2.669], [8.103, 8.011, 4.88], [4.773, 6.204, 6.325], [5.184, 7.853, 5.637], [8.636, 5.522, 1.411], [8.529, 0.28, 1.105], [1.916, 0.087, 3.346], [0.552, 0.008, 8.281], [8.375, 4.284, 5.134], [8.717, 8.488, 0.227], [9.518, 5.45, 5.513], [1.508, 8.684, 6.265], [0.589, 4.986, 7.922], [6.894, 7.112, 2.143], [9.036, 3.796, 9.659], [2.9, 8.078, 1.217], [9.487, 6.923, 4.223], [5.233, 6.693, 2.128], [8.347, 3.685, 7.287], [2.703, 0.019, 1.647], [9.374, 1.524, 0.423], [7.081, 9.38, 0.504], [0.696, 2.453, 8.053], [5.717, 4.192, 4.215], [4.681, 4.599, 8.346], [9.293, 2.616, 4.717], [4.725, 1.679, 3.522], [3.332, 6.39, 5.5], [1.339, 1.666, 3.108], [3.077, 3.575, 5.013], [3.268, 0.312, 4.521], [2.482, 1.156, 7.185], [3.775, 1.937, 4.99]], "N": [[1.77, 2.514, 7.119], [0.667, 6.029, 8.779], [4.839, 8.321, 8.716], [9.633, 8.499, 8.743], [4.504, 3.316, 7.692], [9.576, 3.666, 8.262], [1.532, 0.014, 7.198], [3.767, 0.925, 7.843], [4.676, 4.687, 0.125], [5.477, 9.2, 6.48], [7.54, 4.856, 7.545], [6.791, 6.755, 9.019], [0.836, 7.397, 6.696], [1.068, 4.959, 6.436], [9.434, 2.866, 0.951], [9.105, 4.709, 2.508], [3.907, 2.346, 0.319], [2.386, 2.423, 2.38], [4.903, 5.876, 7.7], [0.29, 1.321, 8.831], [0.102, 2.442, 3.426], [8.155, 4.86, 0.226]]}}, "notes_on_the_results": {"known_limit": "A later test found that the cells of amorphous B₇₈N₂₂ at 2.094 g/cm³ (a packing of 72) have partly unmixed. On average, B is 95% of the atoms in a cell's richer half and 56% in the other, where a random mix would give about 85% and 71%. The means over the cells may therefore depend on their size, and needn't be a uniform film's. "}, "run_times": ["melt and quenches on learned NEPs in LAMMPS, and an anneal on PET-MAD-S 1.6, 6 runs (100 atoms): 4,740 to 4,944 s each on 4 vCPUs (AMD EPYC).", "r²SCAN+rVV10 relaxation in VASP, 5 runs (100 atoms): 334 to 574 s each on 16 vCPUs (AMD EPYC).", "r²SCAN response to a field in VASP, with no result: 3,418 s on 16 vCPUs (AMD EPYC).", "r²SCAN+rVV10 elastic constants in VASP, 5 runs (100 atoms): 503 to 1,050 s each on 16 vCPUs (AMD EPYC, Intel Xeon).", "HSE06 levels in VASP, 4 runs (100 atoms): 46 to 73 s each on 16 vCPUs (AMD EPYC, Intel Xeon).", "r²SCAN optical spectrum in VASP, 4 runs (100 atoms): 182 to 330 s each on 16 vCPUs (AMD EPYC).", "r²SCAN response to a field in VASP, 3 runs (100 atoms): 569 to 1,330 s each on 16 vCPUs (AMD EPYC, Intel Xeon).", "r²SCAN+rVV10 force constants in VASP, with no result: 187 s on 16 vCPUs (Intel Xeon).", "r²SCAN+rVV10 force constants in VASP, 2 runs (100 atoms): 360 to 481 s each on 16 vCPUs (Intel Xeon)."]}